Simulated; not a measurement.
{"material": "amorphous Zr₀.₇Ti₀.₃O₂ on 4H-SiC", "family": "amorphous insulators on GaN and silicon carbide", "design": {"channel": "4H-SiC", "host": "Zr", "guest": "Ti", "share": 0.3, "nitrogen": 0}, "what": "one cell of amorphous Zr₀.₇Ti₀.₃O₂", "formula": "Ti10Zr23O66", "method": "Quenched from the melt with the learned potential PET-MAD, which also gave the vibrations, and relaxed with its cell in r²SCAN (our DFT code). The gap with vibrations is from one snapshot, so its difference from the gap at rest is noisy. A gap is at Γ. It passes over one filled level for every 20 anions, and up to as many empty ones that are spread over fewer than ten atoms. The optical permittivity is from r²SCAN in VASP.", "check_against_measurements": {"summary": "Barriers for holes were compared with 18 photoemission values from three groups, mostly of simple oxides on GaN. A change of insulator within one group's values was 0.63 eV off, against 1.03 eV for predicting no change, but among the metal oxides alone it was hardly better than predicting no change. Barriers for electrons failed the same check (1.6 eV off, no better than no change), and oxynitrides, the interface's own dipole and the other properties are unchecked.", "properties": {"barrier for holes": {"bar": "missed, with an error in a change of 0.63 eV, where 0.5 was allowed and predicting no change gives 1.03", "least_change_taken_as_resolved": "0.65 eV"}}, "failed": {"barrier for electrons": "an error in a change of 1.63 eV, against a bar of 0.50 and 1.60 for predicting no change"}}, "known_limit": "Against 12 measured cases on GaN and SiC, ten of this method's conduction edges were within about 0.8 eV, as often high as low. MgO's was about 3 eV too low, and that of an oxide of Al and Ti 1.5 eV too high. So a change in the barrier for electrons between insulators was no better than predicting none.", "caveats": ["By our own rule, a cell is partly crystallised if its cations' strongest Bragg peak is over half a perfect crystal's. Glassy ones have 0.15 to 0.4 of it, and some lie between.", "The hybrid's gaps of these glasses can miss those of real films by about 2 eV either way. Silica's is 9.9 eV against a measured 8.9 (Afanas'ev and Stesmans, 2000), and MgO's barriers on GaN are 2.3 eV for holes and 0.1 for electrons, against a measured 1.2 and 2.8 (Supardan and colleagues, 2019)."], "quench_ps": 14.1, "partly_crystallised": false, "density_g_cm3": 5.026, "optical_permittivity_zz": 4.919, "gap_ev": {"r2scan": 3.675, "hse06": 4.908, "dielectric_dependent_pbe0": 5.218, "dielectric_dependent_pbe0_with_vibrations": 4.867}, "cations": {"Ti": {"anions_around": 5.8, "median_bond_angstrom": 1.933}, "Zr": {"anions_around": 6.87, "median_bond_angstrom": 2.155}}, "largest_force_left_ev_angstrom": 0.029, "structure_from_learned_potential": {"lattice_angstrom": [[10.626, 0.0, 0.0], [0.0, 10.626, 0.0], [0.0, 0.0, 10.626]], "sites_fractional": [["O", 0.0725, 0.559, 0.1751], ["Ti", 0.2069, 0.8248, 0.5186], ["Zr", 0.748, 0.4383, 0.4127], ["O", 0.7205, 0.2284, 0.958], ["O", 0.1031, 0.6943, 0.4849], ["O", 0.3669, 0.758, 0.4945], ["O", 0.3893, 0.5304, 0.3601], ["Ti", 0.3122, 0.8825, 0.1916], ["O", 0.2752, 0.5687, 0.6552], ["O", 0.355, 0.7231, 0.8809], ["Zr", 0.3109, 0.0193, 0.7299], ["O", 0.446, 0.9246, 0.2922], ["O", 0.412, 0.1176, 0.8784], ["O", 0.9465, 0.1291, 0.9453], ["O", 0.8732, 0.0875, 0.4505], ["Zr", 0.2117, 0.5979, 0.3172], ["O", 0.0937, 0.9606, 0.483], ["O", 0.5783, 0.3234, 0.3658], ["Zr", 0.3872, 0.5622, 0.0077], ["O", 0.8935, 0.8479, 0.3981], ["O", 0.5447, 0.1146, 0.5103], ["Zr", 0.6053, 0.9377, 0.148], ["O", 0.0212, 0.3785, 0.9259], ["O", 0.7136, 0.7331, 0.8046], ["Zr", 0.7038, 0.5777, 0.0812], ["O", 0.6618, 0.9401, 0.3726], ["O", 0.2824, 0.446, 0.1555], ["O", 0.0301, 0.2964, 0.167], ["Zr", 0.5271, 0.2953, 0.9355], ["O", 0.1446, 0.476, 0.4419], ["Ti", 0.1161, 0.6805, 0.058], ["Zr", 0.4291, 0.3544, 0.2553], ["O", 0.3224, 0.9947, 0.5282], ["O", 0.0005, 0.0846, 0.6836], ["O", 0.8085, 0.4118, 0.0741], ["O", 0.6275, 0.4882, 0.5722], ["O", 0.0805, 0.7782, 0.9116], ["Zr", 0.45, 0.5859, 0.5509], ["O", 0.8902, 0.9035, 0.8728], ["O", 0.101, 0.2166, 0.4742], ["O", 0.4255, 0.2113, 0.1056], ["Zr", 0.9841, 0.5693, 0.5754], ["Ti", 0.5592, 0.2788, 0.5872], ["O", 0.6549, 0.4742, 0.8751], ["O", 0.7098, 0.7816, 0.1694], ["Zr", 0.0274, 0.9309, 0.2942], ["Ti", 0.9108, 0.7256, 0.8274], ["O", 0.2509, 0.1917, 0.6809], ["Zr", 0.9268, 0.2376, 0.5688], ["Zr", 0.2286, 0.3551, 0.5606], ["O", 0.5347, 0.4409, 0.1008], ["Zr", 0.7798, 0.0691, 0.8409], ["O", 0.9114, 0.7656, 0.6501], ["O", 0.6886, 0.1061, 0.1868], ["Zr", 0.8491, 0.2235, 0.1275], ["O", 0.0726, 0.3594, 0.6741], ["O", 0.8653, 0.6211, 0.9645], ["O", 0.4172, 0.3863, 0.5832], ["O", 0.7322, 0.269, 0.5359], ["O", 0.2033, 0.2504, 0.9832], ["Zr", 0.8398, 0.4027, 0.8782], ["Ti", 0.1204, 0.3931, 0.0753], ["O", 0.5947, 0.7358, 0.4867], ["Zr", 0.0815, 0.2185, 0.8162], ["O", 0.9489, 0.0437, 0.1654], ["Ti", 0.307, 0.1167, 0.0114], ["O", 0.5767, 0.2494, 0.7485], ["Zr", 0.5041, 0.9108, 0.495], ["Ti", 0.6693, 0.5773, 0.7345], ["O", 0.5522, 0.6704, 0.0058], ["Ti", 0.2152, 0.6698, 0.7817], ["Zr", 0.0325, 0.9593, 0.9938], ["Zr", 0.9124, 0.9414, 0.585], ["O", 0.3216, 0.2531, 0.3889], ["O", 0.0273, 0.817, 0.1386], ["O", 0.7006, 0.5648, 0.2717], ["O", 0.8322, 0.6136, 0.4633], ["Zr", 0.7372, 0.7454, 0.3622], ["O", 0.8074, 0.2844, 0.3], ["O", 0.2795, 0.7036, 0.1313], ["Zr", 0.5367, 0.8092, 0.8615], ["O", 0.8654, 0.2558, 0.7583], ["O", 0.1921, 0.5614, 0.9487], ["O", 0.2039, 0.8046, 0.3177], ["O", 0.218, 0.9721, 0.0722], ["Ti", 0.2257, 0.1108, 0.4269], ["O", 0.9196, 0.408, 0.4891], ["O", 0.1724, 0.0427, 0.8651], ["O", 0.8395, 0.5262, 0.7205], ["O", 0.4783, 0.9175, 0.7066], ["O", 0.2044, 0.0377, 0.2801], ["O", 0.4025, 0.4206, 0.8881], ["O", 0.214, 0.8361, 0.6944], ["Zr", 0.6978, 0.1366, 0.3829], ["O", 0.5127, 0.6531, 0.7184], ["O", 0.651, 0.9586, 0.9473], ["O", 0.0496, 0.6182, 0.7541], ["O", 0.7535, 0.0048, 0.6691], ["O", 0.4419, 0.9033, 0.0567]]}, "structure_after_r2scan": {"lattice_angstrom": [[10.879, -0.148, 0.279], [-0.148, 10.483, -0.193], [0.279, -0.193, 10.538]], "sites_fractional": [["O", 0.0737, 0.568, 0.1812], ["Ti", 0.2117, 0.824, 0.5167], ["Zr", 0.7517, 0.4358, 0.4105], ["O", 0.7159, 0.2229, 0.9549], ["O", 0.1063, 0.6931, 0.481], ["O", 0.3722, 0.7553, 0.5099], ["O", 0.3912, 0.5306, 0.3632], ["Ti", 0.3183, 0.8905, 0.192], ["O", 0.2741, 0.564, 0.6574], ["O", 0.3508, 0.7215, 0.8766], ["Zr", 0.3092, 0.0197, 0.7303], ["O", 0.4536, 0.9279, 0.2899], ["O", 0.4054, 0.1213, 0.8756], ["O", 0.9435, 0.1307, 0.9463], ["O", 0.8818, 0.0819, 0.4424], ["Zr", 0.2187, 0.5946, 0.3157], ["O", 0.0969, 0.9577, 0.4876], ["O", 0.5792, 0.3222, 0.3631], ["Zr", 0.3821, 0.5624, 0.005], ["O", 0.8982, 0.8434, 0.3947], ["O", 0.5464, 0.1129, 0.5059], ["Zr", 0.6066, 0.9295, 0.1453], ["O", 0.0134, 0.3792, 0.9288], ["O", 0.7123, 0.731, 0.8035], ["Zr", 0.6897, 0.5776, 0.0817], ["O", 0.6668, 0.9325, 0.3709], ["O", 0.2801, 0.4521, 0.1595], ["O", 0.0209, 0.3066, 0.1646], ["Zr", 0.5302, 0.2952, 0.9324], ["O", 0.1485, 0.4717, 0.4427], ["Ti", 0.1212, 0.6898, 0.0669], ["Zr", 0.4349, 0.3595, 0.2608], ["O", 0.3248, 0.9915, 0.528], ["O", 0.989, 0.0818, 0.6876], ["O", 0.7988, 0.4134, 0.0751], ["O", 0.6286, 0.4834, 0.5712], ["O", 0.0772, 0.7752, 0.9197], ["Zr", 0.4549, 0.5864, 0.554], ["O", 0.8936, 0.8998, 0.8813], ["O", 0.1013, 0.2118, 0.4727], ["O", 0.4189, 0.2176, 0.1061], ["Zr", 0.981, 0.5723, 0.57], ["Ti", 0.5579, 0.2834, 0.5819], ["O", 0.6552, 0.4684, 0.8794], ["O", 0.7093, 0.773, 0.1653], ["Zr", 0.019, 0.9611, 0.3027], ["Ti", 0.9089, 0.7228, 0.8293], ["O", 0.2444, 0.1892, 0.6732], ["Zr", 0.9262, 0.2397, 0.5667], ["Zr", 0.2297, 0.3631, 0.5633], ["O", 0.5302, 0.4459, 0.102], ["Zr", 0.7868, 0.0646, 0.8404], ["O", 0.9151, 0.7616, 0.6509], ["O", 0.6922, 0.0993, 0.1838], ["Zr", 0.8447, 0.2278, 0.1178], ["O", 0.0684, 0.3565, 0.6736], ["O", 0.8542, 0.6174, 0.9602], ["O", 0.4176, 0.3866, 0.5837], ["O", 0.7333, 0.2652, 0.5328], ["O", 0.1971, 0.2596, 0.9779], ["Zr", 0.8414, 0.4097, 0.8779], ["Ti", 0.117, 0.4009, 0.0733], ["O", 0.5954, 0.731, 0.4861], ["Zr", 0.0763, 0.2183, 0.8129], ["O", 0.9493, 0.0545, 0.1647], ["Ti", 0.2994, 0.1316, 0.0128], ["O", 0.5709, 0.2542, 0.7423], ["Zr", 0.5048, 0.9076, 0.4968], ["Ti", 0.6686, 0.5723, 0.7379], ["O", 0.5449, 0.671, 0.0028], ["Ti", 0.21, 0.6706, 0.786], ["Zr", 0.036, 0.9626, 0.9958], ["Zr", 0.9122, 0.9344, 0.5831], ["O", 0.3238, 0.2539, 0.3938], ["O", 0.0441, 0.8336, 0.1537], ["O", 0.6979, 0.5599, 0.2741], ["O", 0.8329, 0.6132, 0.4601], ["Zr", 0.7404, 0.7414, 0.3594], ["O", 0.8091, 0.2796, 0.2986], ["O", 0.2798, 0.7105, 0.1254], ["Zr", 0.5319, 0.8105, 0.8607], ["O", 0.8593, 0.2561, 0.7558], ["O", 0.1889, 0.5607, 0.9502], ["O", 0.2387, 0.798, 0.3283], ["O", 0.2282, 0.9779, 0.0637], ["Ti", 0.2296, 0.1104, 0.4369], ["O", 0.9206, 0.4067, 0.4846], ["O", 0.1629, 0.0447, 0.8616], ["O", 0.836, 0.5262, 0.7175], ["O", 0.4746, 0.9178, 0.7055], ["O", 0.2094, 0.0338, 0.2833], ["O", 0.4053, 0.4149, 0.889], ["O", 0.213, 0.8353, 0.6979], ["Zr", 0.704, 0.1293, 0.3819], ["O", 0.5158, 0.6464, 0.7249], ["O", 0.652, 0.9551, 0.9442], ["O", 0.0461, 0.6167, 0.752], ["O", 0.7536, 0.994, 0.6685], ["O", 0.4473, 0.8976, 0.0544]]}, "run_times": ["r²SCAN and HSE06 on the channel's crystal in our DFT code (8 atoms): 8 s on 16 vCPUs (Intel Xeon).", "melt, quench and vibrations of the glass with PET-MAD, 6 runs (99 atoms): 1,515 to 1,631 s each on 4 vCPUs (AMD EPYC).", "r²SCAN relaxation of the glass in our DFT code, 6 runs (99 atoms): 95 to 451 s each on 16 vCPUs (AMD EPYC, Intel Xeon).", "levels of the glass in our DFT code, once with HSE06 and twice with dielectric-dependent PBE0, 6 runs (99 atoms): 178 to 382 s each on 16 vCPUs (AMD EPYC, Intel Xeon).", "melt and quench of the insulator on the channel with PET-MAD, 10 runs (270 atoms): 602 to 2,351 s each on 16 vCPUs (AMD EPYC, Intel Xeon).", "r²SCAN relaxation of the stack in our DFT code, 10 runs (366 atoms): 251 to 427 s each on 16 vCPUs (Intel Xeon)."]}